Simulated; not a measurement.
{"formula": "Cu2NiPaO6", "space_group": "C2/c", "property": "magnetic ground state among collinear orders", "method": {"name": "r²SCAN+U (U = 3 eV on Cu and 2.4 eV on Ni)", "program": "dft", "known_error": "On oxides and halides with a U in our tests, it told rightly whether a magnet has a net moment or is an antiferromagnet in 158 of 184, missed measured ordered moments by 0.3 μB on average, and gave an order to 10 of 11 that really have none."}, "notes": ["The moments are spins alone, and a site's is that within a sphere whose radius is about 0.4 of its atom's shortest bond.", "A label such as O1 counts that element's sites, in the structure's order.", "The values with spin–orbit coupling rest on a further run, with no atom moved and the spins started along c. All the others leave it out.", "Few compounds of Pa have been made, so a missing competing phase is likelier than usual.", "In our tests on ten oxides and oxychlorides of divalent Cu, the gap in r²SCAN with a U missed measured ones by 0.4 eV on average, and was from 1.0 too narrow to 0.4 too wide.", "Where Cu is beyond divalent, the gap and the moments can be false: r²SCAN with a U gave both to LaCuO₃, whose films are paramagnetic metals (Wang et al., arXiv:2504.07369, 2025)."], "caution": "Some of these results are doubtful; see the notes after them.", "structure": {"cell": {"a": 10.195, "b": 8.274, "c": 5.227, "beta": 95.09}, "sites": [["Cu", "8f", 0.2502, 0.1294, 0.2995], ["Ni", "4e", 0, 0.4257, 0.25], ["Pa", "4e", 0, 0.8395, 0.25], ["O", "8f", 0.1026, 0.4065, 0.9141], ["O", "8f", 0.1216, 0.0461, 0.051], ["O", "8f", 0.1203, 0.2758, 0.4445]], "relaxed_in": "r²SCAN+U (U = 3 eV on Cu and 2.4 eV on Ni)", "starting_structure": "a calculated one from the Alexandria database"}, "values": {"magnetic_order": "antiferromagnetic", "kind_of_order_is_decided_in_this_method": true, "net_moment_μB_per_formula_unit": 0.0, "site_moments_μB": {"Cu": [0.65, -0.65], "Ni": [1.09, -1.09], "Pa": [0.03, -0.03], "O1": [0.11, -0.11], "O2": [0.05, -0.05], "O3": [0.05, -0.05]}, "with_spin_orbit": {"sizes_of_spin_moments_μB": {"Cu": 0.65, "Ni": 1.09}}, "without_it_on_the_same_k_points": {"sizes_of_spin_moments_μB": {"Cu": 0.65, "Ni": 1.09}}, "list_of_orders": [{"order": "parallel spins (1.5 μB on Ni)", "energy_meV_per_magnetic_atom": 0}, {"order": "spins opposed in all of the Ni–Ni pairs at 2.90 Å, none of the Cu–Cu pairs at 2.91 Å, all of the Cu–Ni pairs at 3.17 Å and none at 3.89 Å (1.5 μB on Ni)", "energy_meV_per_magnetic_atom": 1.3}, {"order": "spins opposed in all of the Ni–Ni pairs at 2.90 Å, all of the Cu–Cu pairs at 2.91 Å, all of the Cu–Ni pairs at 3.17 Å and none at 3.89 Å (1.5 μB on Ni)", "energy_meV_per_magnetic_atom": 2.4}, {"order": "the ground state's order (spins opposed in none of the Ni–Ni pairs at 2.90 Å, all of the Cu–Cu pairs at 2.91 Å, all of the Cu–Ni pairs at 3.17 Å and all at 3.89 Å)", "energy_meV_per_magnetic_atom": 22}]}, "ground_state": {"method": "r²SCAN+U", "program": "dft", "energy_above_hull_meV_per_atom": 89}, "notes_on_the_results": {"notes": ["By their coarse meshes of k-points, the list's energies can be several meV off.", "Spins are opposed in all of the Cu–Cu pairs at 2.89 Å and in all of the Cu–Ni pairs at 3.08 Å. The pairs that O bridges at over 140° are Cu–O–Ni at 4.03 Å (159°), all opposed.", "This is the lowest state found from 21 collinear starts. The list's distances and energies, per Cu or Ni atom, are from rougher runs with fewer k-points, on the structure relaxed from parallel spins. With the two compared states relaxed and with the full k-points, this state lies 59 meV per Cu or Ni atom below parallel spins. The list leaves out further states, from +4.7 up.", "This order ends lower than in the list, after a relaxation that strains the crystal by up to 2.3% and shifts atoms by up to 0.12 Å.", "The electrons with a U may settle in several states, and this is the lowest that a search found in this cell."]}}